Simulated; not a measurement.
{"material": "amorphous Si₆₈Al₁₈P₁₄ oxide", "nominal_atomic_percent": {"Al": 6.04, "O": 66.44, "P": 4.7, "Si": 22.82}, "how_its_cells_were_made": "The learned potential PET-MAD-S 1.6 cooled 6 melts of about 100 atoms (starting temperature 4200 to 4500 K) at 92 to 99 K/ps, with its pressure corrected to DFT's, to 45% of their starting temperature, and then to 300 K in a few ps. VASP, in r²SCAN+rVV10 without spin, then relaxed each glass's atoms and volume at 0 K. Springs kept the hot anions from pairing. So fast a quench leaves more disorder than a real glass has, and the composition may really crystallise or unmix.", "cells": 6, "density": {"method": "The volume that VASP's r²SCAN+rVV10 gave after the learned potential's quench.", "known_error": "It was 4% from the measured density (root mean square) in 45 oxide glasses and dense films.", "g_per_cm3": 2.3}, "thermal_conductivity": {"method": "Calculated by the harmonic theory of Allen and Feldman, in r²SCAN+rVV10 without spin, by our plane-wave PAW DFT code. That relaxed each cell's atoms again at its volume, to 0.003 eV/Å, and found its force constants by perturbation theory, at 500 eV and Γ. They were interpolated to 4×4×4 wavevectors, with the long-ranged forces of the Born charges. A mode's diffusivity sums its couplings to the others by the heat flux, and we gave that sum's delta function a Gaussian's standard deviation of 1.4 to 1.6 meV, which is four spacings of the lower half of the modes. The modes have Bose–Einstein statistics, and the structure is frozen at every temperature. Anharmonicity, the long free paths of sound waves, any electrons' heat and a film's interfaces are left out.", "known_error": "It usually reads low, and it failed its check on films. For about 55 bulk oxide glasses at room temperature, it gave a median 0.8 of the measured value, and 0.65 to 1.1 for eight in ten. About a quarter of those were measured as diffusivities, which we multiplied by our own heat capacities. For 19 oxide and nitride films the median was 0.8 too, but that range was 0.5 to 1.6, and it predicted the changes between one laboratory's films no better than assuming none. In–Zn and In–Ga–Zn oxides read 0.45 to 0.75, and no oxide of Hf or Zr could be checked. Other temperatures are nearly unchecked, and the cold values can be much lower still, as Si₃N₄'s was at 100 K.", "numerical_tests": "In tests on three to fourteen oxide cells each, other k-points, a higher cutoff or HSE06 moved the value at 300 K by under 2%. Twice the atoms moved Al₂O₃'s by 2%, and SiO₂'s by −1 ± 8%. VASP's force constants, with our own sum, agreed within 3% in two cells.", "at_300_k_w_per_m_k": 0.877, "its_standard_error_over_the_cells": 0.03, "by_cell_at_300_k_w_per_m_k": {"1": 0.899, "2": 0.837, "3": 0.728, "4": 0.931, "5": 0.968, "6": 0.896}, "thermal_diffusivity_at_300_k_mm2_per_s": 0.515, "by_temperature_w_per_m_k": {"100 K": 0.444, "150 K": 0.611, "200 K": 0.728, "250 K": 0.812, "300 K": 0.877, "400 K": 0.966, "500 K": 1.02, "600 K": 1.06}}, "minimum_thermal_conductivity": {"method": "Cahill and Pohl's formula, for comparison, with the speeds of sound from Voigt's averages of VASP's r²SCAN+rVV10 elastic constants. For those a learned potential proposed how the ions follow a strain.", "known_error": "For about 75 oxides and nitrides, the value at 300 K was a median 1.0 times the measured one, and 0.7 to 1.6 for eight in ten. Such cells' Young's moduli average about a fifth under the measured ones, so the speeds are probably a tenth low.", "longitudinal_and_transverse_speeds_km_per_s": [5.82, 3.44], "at_300_k_w_per_m_k": 1.0, "at_high_temperature_w_per_m_k": 1.2}, "thermodynamics": {"method": "Our harmonic sums over the same r²SCAN+rVV10 modes of our DFT code, at constant volume.", "known_error": "They weren't checked against measurements. They leave out anharmonicity, expansion, the glass transition and the configurational entropy.", "heat_capacity_j_per_g_k": {"100 K": 0.264, "150 K": 0.415, "200 K": 0.542, "250 K": 0.649, "300 K": 0.739, "400 K": 0.877, "500 K": 0.971, "600 K": 1.04}, "vibrational_entropy_at_300_k_j_per_k_and_mole_of_atoms": 14.3, "zero_point_energy_mev_per_atom": 103.0}, "vibrations": {"method": "Our sums over the same harmonic r²SCAN+rVV10 modes and Allen–Feldman diffusivities of our DFT code, with the cells pooled. A participation ratio is 1 where all atoms share a mode's energy equally.", "known_error": "They weren't checked against measurements. In four cells of various glasses, VASP's wavenumbers agreed within about 5 cm⁻¹ (root mean square). So small a cell describes the lowest band poorly, and overstates a localised mode's participation ratio.", "columns": ["per cent of the modes", "their mean diffusivity in mm²/s", "per cent of the conductivity at 300 K", "their mean participation ratio at Γ", "per cent of the infrared intensity at Γ, by the Born charges of every cell"], "by_wavenumber_per_cm": {"0 to 100": [6.3, 0.937, 19.1, 0.5, 0.1], "100 to 200": [11.4, 0.78, 27.6, 0.5, 0.3], "200 to 300": [11.9, 0.588, 20.3, 0.47, 1.3], "300 to 400": [13.0, 0.42, 14.2, 0.48, 4.6], "400 to 500": [11.3, 0.31, 7.9, 0.44, 10.5], "500 to 600": [6.0, 0.272, 3.1, 0.37, 3.8], "600 to 700": [5.9, 0.317, 2.9, 0.35, 3.5], "700 to 800": [7.4, 0.256, 2.3, 0.3, 6.1], "800 to 900": [5.3, 0.145, 0.8, 0.2, 5.9], "900 to 1000": [2.8, 0.05, 0.1, 0.08, 8.5], "1000 to 1100": [7.8, 0.168, 0.7, 0.19, 33.8], "1100 to 1200": [7.4, 0.255, 0.8, 0.22, 16.4], "1200 to 1300": [3.2, 0.246, 0.2, 0.13, 4.8], "1300 to 1400": [0.3, 0.016, 0.0, 0.02, 0.5]}}, "dielectric_response": {"method": "Perturbation theory in r²SCAN+rVV10 by our DFT code, on a shifted 2×2×2 mesh, with the ions' part from the harmonic modes at Γ. One soft mode can dominate that part in a cell, so these are medians over every cell.", "known_error": "These weren't themselves checked against measurements. In 356 oxide cells both constants were a median 2% above those of a method in VASP, whose static constant erred by about 25% against measured oxides. That one was 1.6 to 1.8 times too high for five of nine films with much La or Zr, and only 0.4 to 0.6 of the four highest measured constants, those of Nb₂O₅, SrTa₂O₆, LaLuO₃ and a bismuth borate.", "electronic_dielectric_constant": 2.2, "static_dielectric_constant": 4.16, "mean_born_charges_e": {"Al": 2.73, "O": -1.59, "P": 3.46, "Si": 3.18}}, "run_times": ["r²SCAN+rVV10 relaxation, perturbation theory with a field and Allen–Feldman sums in our DFT code, 6 runs (98 to 104 atoms): 314 to 634 s each on 16 vCPUs (AMD EPYC)."]}